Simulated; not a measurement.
{"formula": "Pd3Pt3Ge2", "space_group": "Pmmm", "property": "optical response and colour of a metal", "method": {"name": "r²SCAN", "program": "dft", "known_error": "In our tests on 21 metals, its reflectance near 633 nm missed the measured one by 4 percentage points in the median, but by 19 to 28 in copper, TiN and AuAl₂, and in an earlier test by 38 in VN."}, "notes": ["The spectrum is that of independent particles, without local fields or spin–orbit coupling. The free electrons' damping isn't calculated, but taken as 0.1 eV. The transitions between bands are smeared by 0.1 eV, and their lifetimes, which would smooth peaks and dips, are left out.", "A reflectance is a flat surface's at normal incidence, and the colour is that of its mirror reflection in daylight. They and ε are means over polarisations. The film is free-standing and has that mean ε, and the sunlight is AM1.5G. The sphere is far smaller than the wavelength, and a value for a range is a mean over photon energy.", "The lowest plasmon is taken as the first energy at which ε₁ rises through zero with an ε₂ under 2, or under 5 if that zero is sharp. The strongest peak of energy loss can lie far higher. Over 8 eV ε₁ often grazes zero, so the plasmon can be many eV wide, and another zero could have counted. Its energy hasn't been tested against measurement."], "structure": {"cell": {"a": 3.91, "b": 3.945, "c": 7.762}, "sites": [["Pd", "1a", 0, 0, 0], ["Pd", "2s", 0.5, 0, 0.2494], ["Pt", "1c", 0, 0, 0.5], ["Pt", "1f", 0.5, 0.5, 0], ["Pt", "1h", 0.5, 0.5, 0.5], ["Ge", "2r", 0, 0.5, 0.2479]], "relaxed_in": "r²SCAN", "starting_structure": "a guess, made by putting other elements into another crystal's structure, and relaxing or resizing it with learned potentials"}, "values": {"unscreened_plasma_energy_of_free_electrons_eV": 2.35, "least_unscreened_plasma_energy_over_polarisations_eV": 2.24, "polarisation_of_plasmon_and_onset": "along b", "lowest_plasmon_eV": 14.99, "interband_onset_eV": null, "reflectance_percent": {"450 nm": 66, "550 nm": 64, "633 nm": 62, "650 nm": 62}, "permittivity_at_633_nm": {"ε1": 14, "ε2": 44}, "interband_ε2": {"0.5 eV": 19, "0.75 eV": 22, "1 eV": 25, "1.25 eV": 28, "1.5 eV": 29, "2 eV": 44, "3 eV": 20, "5 eV": 7.5}, "colour_CIELAB": {"L*": 84, "a*": 0, "b*": -1, "C*": 1}, "sunlight_absorbed_by_an_opaque_piece_percent": 40, "daylight_through_a_10_nm_film_percent": 9, "width_of_hyperbolic_range_eV": 0.0, "absorption_of_a_small_sphere_in_water_um2_per_um3": {"400 to 700 nm": 7.9, "700 to 1350 nm": 2.1}, "mean_interband_ε2_from_800_to_2500_nm": 25}, "ground_state": {"method": "r²SCAN", "program": "dft", "energy_above_hull_meV_per_atom": 88, "magnetic_order": "none"}, "notes_on_the_results": {"notes": ["The free electrons' plasma energy is 2.35 eV (2.3 along a, 2.5 along b and 2.2 along c). The plasmon is given for light polarised along b, where the crystal conducts best. That polarisation's ε₁ first rises through zero at 0.36 eV, but with an ε₂ of 28 that is too damped to count as a plasmon. The lowest zero that is sharp, or has little loss, is the plasmon at 14.99 eV.", "Up to 8 eV, the mean ε₂ of the transitions between bands has a local peak of 45 at 1.9 eV. For light polarised along b, the ε₂ of the transitions between bands is already over 1 at 0.3 eV, the lowest energy that is looked at, so no onset is given. A clear window, in which it stays under 1 just above the plasmon, is looked for only where the plasmon lies under 5 eV.", "At 633 nm, depending on the polarisation, it reflects 62% along a, 60% along b and 66% along c, a contrast of 6 points.", "The absorption of a small sphere of it in water has no strong, clear peak between 0.5 and 5 eV, but rises to 64 μm² per μm³ by 5 eV. The sphere's plasmon needs ε₁ near −3.5 and a small ε₂.", "From 5.40 eV to 5.96 eV, ε₁ is negative for one polarisation and positive for another, and that is the widest of several such stretches. But to count as hyperbolic it has to be larger in size than ε₂ in both, and no such range is 0.05 eV wide. Within that stretch it comes nearest at 5.75 eV, where ε is −0.40 + 8.5i along a, −0.67 + 7.5i along b and 0.71 + 7.9i along c."]}, "run_times": {"this_property": ["r²SCAN single point with independent-particle optics (8 atoms, 486 k-points, 137 bands, k·p interpolation between the k-points): 2.8 min on 4 vCPUs (Intel Xeon)."]}}